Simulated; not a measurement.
{"formula": "Y4BCl6", "space_group": "Pbam", "property": "electric field gradients and quadrupole couplings", "method": {"name": "r²SCAN+rVV10", "program": "dft", "known_error": "In our tests on 74 crystals, 83 quadrupole couplings of various elements lay typically 10% from the measured ones, and within 25% four times in five, though small ones can be far off."}, "notes": ["The gradients are for atoms at rest. Vzz is the tensor's principal value of largest size. A coupling is the size of eQVzz/h, for the isotope's tabulated quadrupole moment Q (Stone, IAEA, INDC(NDS)-0833, 2021). A site's number counts its element's sites in the structure's order."], "caution": "Some of these results are doubtful; see the notes after them.", "values": {"sites": {"Y1": {"Vzz_1e21_V_per_m2": -9.03, "asymmetry": 0.2}, "Y2": {"Vzz_1e21_V_per_m2": 8.38, "asymmetry": 0.12}, "B": {"Vzz_1e21_V_per_m2": 0.13, "asymmetry": 0.79, "isotope": "11B", "quadrupole_coupling_size_MHz": 0.131, "highest_NQR_line_MHz": 0.072}, "Cl1": {"Vzz_1e21_V_per_m2": -4.31, "asymmetry": 0.91, "Vzz_axis": "at 82° to its shortest bond (to Y)", "isotope": "35Cl", "quadrupole_coupling_size_MHz": 8.52, "highest_NQR_line_MHz": 4.81}, "Cl2": {"Vzz_1e21_V_per_m2": -1.29, "asymmetry": 0.29, "Vzz_axis": "towards a neighbouring Y", "isotope": "35Cl", "quadrupole_coupling_size_MHz": 2.55, "highest_NQR_line_MHz": 1.3}, "Cl3": {"Vzz_1e21_V_per_m2": -1.3, "asymmetry": 0.26, "Vzz_axis": "towards a neighbouring Y", "isotope": "35Cl", "quadrupole_coupling_size_MHz": 2.58, "highest_NQR_line_MHz": 1.3}}}, "structure": {"cell": {"a": 12.346, "b": 12.995, "c": 3.844}, "sites": [["Y", "4g", 0.1213, 0.1557, 0], ["Y", "4h", 0.1131, 0.9204, 0.5], ["B", "2a", 0, 0, 0], ["Cl", "4g", 0.2464, 0.8299, 0], ["Cl", "4h", 0.0083, 0.2594, 0.5], ["Cl", "4h", 0.2412, 0.5833, 0.5]], "relaxed_in": "r²SCAN+rVV10", "starting_structure": "a guess, made by putting other elements into another crystal's structure, and relaxing or resizing it with learned potentials"}, "ground_state": {"method": "r²SCAN+rVV10", "program": "dft", "energy_above_hull_meV_per_atom": 0, "magnetic_order": "none"}, "notes_on_the_results": {"notes": ["By Löwdin's projections, Cl1's p orbital along the axis of Vzz holds 1.89 electrons, and the two across it 1.80 each on average; Cl2's p orbital along the axis of Vzz holds 1.82 electrons, and the two across it 1.80 each on average; Cl3's p orbital along the axis of Vzz holds 1.82 electrons, and the two across it 1.80 each on average. These counts move charge from anions to cations, so they compare only between sites with like neighbours, and to about 0.03 electron. In our tests an imbalance of under 0.2 electron followed the gradient poorly.", "At Y1, Y2 and B, a coarser mesh of k-points may change the gradient by up to a quarter, or by 0.04 × 10²¹ V/m² where it is small.", "Where the asymmetry is near 1, Vzz's sign and axis say little."]}, "run_times": {"this_property": ["r²SCAN+rVV10 single point with electric field gradients, 2 runs (22 atoms): 13 s (144 k-points) and 51 s (312 k-points) on 16 vCPUs.", "r²SCAN+rVV10 single point (22 atoms, 144 k-points): 37 s on 16 vCPUs (Intel Xeon).", "Together these used 27 vCPU-minutes."]}}